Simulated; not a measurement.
{"formula": "Cs5BiMo4O16", "space_group": "C2/c", "property": "point defect", "of": {"defect": "Mo on Bi's site"}, "method": {"name": "HSE06 supercell at one k-point, with the atoms held where r²SCAN left them after a search in PBEsol, and corrected for its size", "program": "VASP 6.6.1, with our DFT code for the band gap and the permittivities, and pydefect 0.10.1 for the correction"}, "notes": ["Charges from +3 to −1 were calculated, in a supercell of 104 atoms whose images lie 11.0 Å apart. There, at one mean-value k-point, away from Γ, VASP relaxed 21 defect structures with PBEsol, and then, with r²SCAN, the best at each charge that the defect held. A relaxation stops, often at its first step in the second functional, once it is predicted to gain under 4 meV more in the first or 8 meV in the second, and that gain is counted. One that runs out of steps may have up to 50 meV left. The size correction (after Kumagai and Oba) uses a static permittivity of 7.6 to 14.1 by axis.", "Where Mo has a partly filled d or f shell, its levels are less sure, since its structures and spins come from semilocal functionals, and a hybrid too can misplace such a shell.", "Each charge's spin was chosen at a k-point that splits degenerate levels, and in PBEsol unless another came close there, so a higher one may be the true one. Only the nearest neighbours are listed, so longer bonds may be left out.", "In such a compound of Bi and Mo, HSE06's gap may be too wide as well as too narrow, and the levels' depths err with it.", "The remaining notes are on the crystal's structure and ground state.", "With spin–orbit coupling a gap in r²SCAN is usually too narrow, so it needn't be nearer the real one than the gap without."], "caution": "Some of these results are doubtful; see the notes after them.", "values": {"host_band_gap_eV": 4.87, "stable_charges": [3, 2, 1, 0], "transition_levels": [{"charges": "+3/+2", "above_valence_band_eV": 0.93, "below_conduction_band_eV": 3.94}, {"charges": "+2/+1", "above_valence_band_eV": 1.8, "below_conduction_band_eV": 3.07}, {"charges": "+1/0", "above_valence_band_eV": 2.73, "below_conduction_band_eV": 2.14}]}, "structure": {"cell": {"a": 8.393, "b": 25.449, "c": 10.475, "beta": 109.98}, "sites": [["Cs", "4e", 0, 0.0606, 0.25], ["Cs", "8f", 0.1106, 0.4405, 0.9434], ["Cs", "8f", 0.121, 0.1879, 0.948], ["Bi", "4e", 0, 0.3043, 0.25], ["Mo", "8f", 0.2094, 0.3122, 0.6386], ["Mo", "8f", 0.2247, 0.0725, 0.6468], ["O", "8f", 0.0027, 0.0753, 0.5799], ["O", "8f", 0.0268, 0.31, 0.4829], ["O", "8f", 0.1084, 0.1792, 0.4024], ["O", "8f", 0.1918, 0.363, 0.7453], ["O", "8f", 0.1893, 0.3658, 0.2648], ["O", "8f", 0.1996, 0.4388, 0.4862], ["O", "8f", 0.2119, 0.4809, 0.2419], ["O", "8f", 0.2284, 0.2511, 0.727]], "relaxed_in": "r²SCAN", "starting_structure": "a calculated one from the Materials Project"}, "ground_state": {"method": "r²SCAN", "program": "our DFT code", "energy_above_hull_meV_per_atom": 0, "magnetic_order": "none"}, "notes_on_the_results": {"notes": ["VASP then ran HSE06 on four of the defect's structures and on the perfect cell, with the atoms held. Those are the states that were stable in r²SCAN or might become so, with any other spin that lay lowest in PBEsol but that neither of the two could hold, and the hybrid hasn't tested any other charge. The valence-band top is the perfect cell's highest level, moved by r²SCAN's step from its k-point to the true top, and the gap of 4.9 eV is HSE06's by our DFT code. These values leave out spin–orbit coupling, which narrows the ground state's gap by 0.45 eV.", "As the Fermi level rises through the gap, the defect's charge goes from +3 to +2, then +1, then 0. (+3/+2) lies 0.93 eV above the valence-band top and 3.94 eV below the conduction-band bottom. (+2/+1) lies 1.80 eV above the valence-band top and 3.07 eV below the conduction-band bottom. (+1/0) lies 2.73 eV above the valence-band top and 2.14 eV below the conduction-band bottom. No negative state was found to be stable in the gap.", "Counting from the valence-band top, the study from r²SCAN's energies, in the same gap, has (+3/+2) at 1.14 eV; (+2/+1) at 1.91 eV; (+1/0) at 2.73 eV.", "At a charge of +3, it has 6 O at 1.88 to 1.94 Å, where Bi had 6 O at 2.20 to 2.62 Å, and 2 O atoms have moved 0.8 to 0.9 Å towards the defect's site. At a charge of +2, with one unpaired electron and 81% of the atoms' spin on one Mo, it has 6 O at 1.88 to 2.03 Å, where Bi had 6 O at 2.20 to 2.62 Å, and 2 O atoms have moved 0.8 Å towards the defect's site. At a charge of +1, with two unpaired electrons and 88% of the atoms' spin on one Mo, it has 6 O at 1.96 to 2.08 Å, where Bi had 6 O at 2.20 to 2.62 Å, and 2 O atoms have moved 0.7 to 0.8 Å towards the defect's site. At a charge of 0, with three unpaired electrons and 86% of the atoms' spin on one Mo, it has 6 O at 2.05 to 2.11 Å, where Bi had 6 O at 2.20 to 2.62 Å.", "At a charge of +3, HSE06 leaves a force of 0.7 eV/Å, net of any in the perfect cell, on an atom, so that state might gain up to some tenths of an eV by relaxing.", "The remaining notes are on the crystal's structure and ground state.", "The ground state's band edges weren't searched for again with spin–orbit coupling, so its gap with that may be too wide.", "Without spin–orbit coupling, a wide gap in r²SCAN of an oxide of Bi is typically within about 10% of the measured edge of absorption."], "on_the_method": {"known_error": "This sort of defect wasn't checked systematically, but donors' levels deeper than 0.1 eV were 0.3 eV from measured ones on average, and anion vacancies' 0.5 eV."}}, "run_times": {"this_property": ["Our DFT code, r²SCAN single point (52 atoms, 10 k-points): 12 s on 16 vCPUs (AMD EPYC).", "Our DFT code, HSE06 single point with band energies (52 atoms, 6 k-points, bands at 1 k-point): 6.3 min on 32 vCPUs (Intel Xeon).", "Our DFT code, r²SCAN single point with band energies (52 atoms, 20 k-points, bands at 4 k-points): 53 s on 16 vCPUs (Intel Xeon).", "Our DFT code, r²SCAN DFPT Γ-point phonons, permittivity and Born charges with their ground state (52 atoms, 10 k-points, further k-points of its own for the field's response): 4.5 min on 16 vCPUs (AMD EPYC).", "pydefect, finite-size charge corrections, 25 runs: 2 to 4 s each on 4 vCPUs, summing to 60 s.", "Its runs, timed or not, include those on the perfect crystal, and the semilocal search for the defect's structures."]}}